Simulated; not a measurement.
{"formula": "YPt2ZnGa2", "space_group": "P-3m1", "property": "plasma frequency and Fermi velocity", "method": {"name": "r²SCAN", "program": "The DFT code and BoltzTraP2 26.3.1", "known_error": "In our tests on 28 metals, its plasma frequencies missed the measured ones by 13% in the median and were mostly too high, most of all in the magnets Fe and FeSn, at 1.7 and 2.6 times the measured."}, "notes": ["BoltzTraP2 interpolated the bands from 238 irreducible k-points. The sums over the Fermi surface are at 300 K, without spin–orbit coupling. The plasma frequency is Drude's, unscreened. All electrons are taken to have one mean free path λ, which isn't calculated. Correlations that make electrons heavier are left out."], "structure": {"cell": {"a": 4.321, "c": 6.528}, "sites": [["Y", "1a", 0, 0, 0], ["Pt", "2d", "1/3", "2/3", 0.2915], ["Zn", "1b", 0, 0, 0.5], ["Ga", "2d", "1/3", "2/3", 0.7042]], "relaxed_in": "r²SCAN", "starting_structure": "a calculated one from the Alexandria database"}, "values": {"plasma_frequency_eV": 5.9, "rms_fermi_velocity_1e5_m_per_s": 7.84, "resistivity_times_mean_free_path_1e-16_ohm_m2": 11.7, "lowest_plasma_frequency_eV": 4.51, "highest_plasma_frequency_eV": 6.49, "resistivity_times_mean_free_path_along_best_axis_1e-16_ohm_m2": 10.2, "resistivity_times_mean_free_path_along_worst_axis_1e-16_ohm_m2": 16.4}, "ground_state": {"method": "r²SCAN", "program": "dft", "energy_above_hull_meV_per_atom": 43, "magnetic_order": "none"}, "notes_on_the_results": {"notes": ["The plasma frequency is 6.49 eV in the ab plane and 4.51 along c, with a root mean square of 5.90. On their own k-mesh, these sums have 0.38 states per eV and atom at the Fermi level.", "The resistivity times λ is 10.2 × 10⁻¹⁶ Ω m² in the ab plane and 16.4 along c, with a harmonic mean of 11.7."]}, "run_times": {"this_property": ["r²SCAN single point with band energies, 2 runs (6 atoms, 450 k-points): 12 s (bands at 94 k-points) and 18 s (bands at 238 k-points) on 4 vCPUs (AMD EPYC).", "r²SCAN single point with band energies (6 atoms, 450 k-points, bands at 320 k-points): 12 s on 16 vCPUs (AMD EPYC).", "BoltzTraP2, band interpolation and Boltzmann transport, 2 runs (6 atoms, 5 bands): 14 s (94 irreducible k-points) and 14 s (238 irreducible k-points) on 4 vCPUs (Intel Xeon).", "Together these used 7.1 vCPU-minutes."]}}